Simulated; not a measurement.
{"material": "amorphous SrO on Ge", "family": "amorphous insulators on silicon, germanium and other cubic channels", "design": {"channel": "Ge", "host": "Sr", "guest": null, "share": 0.2, "nitrogen": 0}, "what": "one periodic stack of amorphous SrO and Ge(001), with two interfaces", "formula": "Sr61Ge88O77", "method": "A stack is periodic, with two abrupt interfaces on Ge(001), and has no native oxide, interlayer, hydrogen or fixed charge. The insulator has just enough extra anions to take the electrons of the faces' cut bonds. The insulator was melted and quenched between the faces by the learned potential PET-MAD, with every mass set to 25 u, under restraints that keep the channel whole, its back bonds free of anions, the anions apart and the film unpolarised. Then r²SCAN relaxed it for up to about eight steps at one k-point, with the channel's inner planes held, and lined up the two sides by the potentials at their atoms. The insulator's edges are medians over 6 cells of the glass alone, which PET-MAD quenched and r²SCAN relaxed. They are from PBE0 with 1/ε∞ of exact exchange, in one snapshot of PET-MAD's zero-point and 300 K vibrations. The channel's edges are HSE06's at r²SCAN's lattice, with the valence edge raised as spin–orbit coupling raises r²SCAN's. The code is our DFT code, but for the channel's lattice and spin–orbit shift and the glass's ε∞, which are VASP's.", "check_against_measurements": {"summary": "This method failed its check, against internal photoemission from one group on 12 channels and photoemission from seven groups on silicon. Between channels, a change in the insulator's conduction edge over the channel's valence edge was 0.68 eV off (root mean square), where 0.5 was allowed and predicting no change gives 0.70. A change of insulator was 0.69 eV off for electrons, against 0.64, and 0.87 for holes, against 0.92. Without silica, both were about twice as far off as predicting no change. Against internal photoemission, the conduction edges of insulators other than silica lay 0.5 eV too low on silicon, on average, and 0.5 eV too high on germanium. Barriers for holes were 0.7 eV too high on average, and Al₂O₃'s and HfO₂'s on silicon 0.9 to 2.3 eV too high. Nine of the alloy channels weren't compared, SiGe among them. The channel's gap, which the barrier for electrons subtracts, is unchecked, as are the density, the permittivity and the bonds.", "properties": {}}, "caveats": ["The potential feels no long-range field, and it sets where the ions near the interface end up, and so the interface's dipole. Melting eight pairs again in r²SCAN moved their mean barriers by up to 0.7 eV, and the standard errors leave that out.", "A stack has a gap if r²SCAN gives it over 0.3 eV at its one k-point. The others are averaged in, and the mean is unsound if they are the majority.", "By our own rule, a cell is partly crystallised if its cations' strongest Bragg peak is over half a perfect crystal's. Glassy ones have 0.15 to 0.4 of it, and some lie between.", "The hybrid's gaps of these glasses can miss those of real films by about 2 eV either way. Silica's is 9.9 eV against a measured 8.9 (Afanas'ev and Stesmans, 2000)."], "this_stack": {"electron_barrier_ev": 1.477, "hole_barrier_ev": 2.03, "r2scan_gap_at_one_k_point_ev": 0.86}, "mean_of_all_stacks": {"electron_barrier_ev": 1.593, "hole_barrier_ev": 1.914, "percent_with_a_gap": 100.0}, "partly_crystallised": false, "strongest_bragg_peak_of_the_cations": 0.278, "mean_atom_of_the_channel_faces": {"bonds_to_insulator_anions": 2.062, "bonds_to_insulator_cations": 0.0, "bonds_along_the_face": 0.0, "share_with_under_four_bonds": 0.0}, "largest_force_left_ev_angstrom": 0.431, "quench_ps": 13.8, "structure_from_learned_potential": {"lattice_angstrom": [[11.361, 0.0, 0.0], [0.0, 11.361, 0.0], [0.0, 0.0, 37.966]], "sites_fractional": [["Ge", 0.9714, 0.9643, 0.3725], ["Ge", 0.2541, 0.2617, 0.3781], ["Ge", 0.9814, 0.4812, 0.3768], ["Ge", 0.2706, 0.7818, 0.3709], ["Ge", 0.4891, 0.9968, 0.3719], ["Ge", 0.7716, 0.2639, 0.3811], ["Ge", 0.5277, 0.5417, 0.385], ["Ge", 0.7369, 0.7428, 0.3786], ["Ge", 0.1237, 0.3754, 0.3387], ["Ge", 0.3709, 0.1351, 0.3377], ["Ge", 0.1233, 0.8766, 0.3341], ["Ge", 0.3856, 0.6278, 0.3392], ["Ge", 0.6183, 0.3785, 0.3451], ["Ge", 0.8695, 0.1237, 0.3387], ["Ge", 0.6221, 0.8705, 0.3368], ["Ge", 0.8691, 0.6238, 0.3394], ["Ge", 0.0002, 0.2483, 0.3009], ["Ge", 0.2512, 0.0058, 0.2994], ["Ge", 0.9972, 0.7439, 0.2999], ["Ge", 0.2517, 0.5016, 0.3017], ["Ge", 0.5034, 0.2541, 0.3018], ["Ge", 0.7479, 0.9986, 0.3002], ["Ge", 0.5003, 0.7498, 0.2988], ["Ge", 0.7456, 0.4965, 0.3022], ["Ge", 0.125, 0.125, 0.2618], ["Ge", 0.375, 0.375, 0.2618], ["Ge", 0.125, 0.625, 0.2618], ["Ge", 0.375, 0.875, 0.2618], ["Ge", 0.625, 0.125, 0.2618], ["Ge", 0.875, 0.375, 0.2618], ["Ge", 0.625, 0.625, 0.2618], ["Ge", 0.875, 0.875, 0.2618], ["Ge", 0.0, 0.0, 0.2244], ["Ge", 0.25, 0.25, 0.2244], ["Ge", 0.0, 0.5, 0.2244], ["Ge", 0.25, 0.75, 0.2244], ["Ge", 0.5, 0.0, 0.2244], ["Ge", 0.75, 0.25, 0.2244], ["Ge", 0.5, 0.5, 0.2244], ["Ge", 0.75, 0.75, 0.2244], ["Ge", 0.125, 0.375, 0.187], ["Ge", 0.375, 0.125, 0.187], ["Ge", 0.125, 0.875, 0.187], ["Ge", 0.375, 0.625, 0.187], ["Ge", 0.625, 0.375, 0.187], ["Ge", 0.875, 0.125, 0.187], ["Ge", 0.625, 0.875, 0.187], ["Ge", 0.875, 0.625, 0.187], ["Ge", 0.0, 0.25, 0.1496], ["Ge", 0.25, 0.0, 0.1496], ["Ge", 0.0, 0.75, 0.1496], ["Ge", 0.25, 0.5, 0.1496], ["Ge", 0.5, 0.25, 0.1496], ["Ge", 0.75, 0.0, 0.1496], ["Ge", 0.5, 0.75, 0.1496], ["Ge", 0.75, 0.5, 0.1496], ["Ge", 0.125, 0.125, 0.1122], ["Ge", 0.375, 0.375, 0.1122], ["Ge", 0.125, 0.625, 0.1122], ["Ge", 0.375, 0.875, 0.1122], ["Ge", 0.625, 0.125, 0.1122], ["Ge", 0.875, 0.375, 0.1122], ["Ge", 0.625, 0.625, 0.1122], ["Ge", 0.875, 0.875, 0.1122], ["Ge", 0.0031, 0.9978, 0.0741], ["Ge", 0.2515, 0.2507, 0.0755], ["Ge", 0.9983, 0.5037, 0.0736], ["Ge", 0.2513, 0.7488, 0.0731], ["Ge", 0.5048, 0.9967, 0.074], ["Ge", 0.7512, 0.2494, 0.0736], ["Ge", 0.5037, 0.4985, 0.0751], ["Ge", 0.7492, 0.7511, 0.075], ["Ge", 0.133, 0.3821, 0.0383], ["Ge", 0.3867, 0.1322, 0.0395], ["Ge", 0.132, 0.8784, 0.035], ["Ge", 0.3841, 0.6244, 0.0376], ["Ge", 0.6331, 0.3823, 0.0367], ["Ge", 0.8747, 0.1207, 0.0369], ["Ge", 0.6324, 0.8751, 0.0355], ["Ge", 0.8708, 0.6312, 0.0365], ["Ge", 0.0187, 0.2392, 0.005], ["Ge", 0.2512, 0.0295, 0.001], ["Ge", 0.9836, 0.7686, 1.0], ["Ge", 0.2856, 0.4769, 0.0005], ["Ge", 0.5011, 0.2637, 0.0011], ["Ge", 0.772, 0.98, 0.9964], ["Ge", 0.5181, 0.7379, 0.9992], ["Ge", 0.7315, 0.5261, 0.9971], ["O", 0.2783, 0.2939, 0.5705], ["Sr", 0.0666, 0.9087, 0.6835], ["Sr", 0.4401, 0.5977, 0.9274], ["Sr", 0.7089, 0.2379, 0.6845], ["Sr", 0.2059, 0.4189, 0.779], ["Sr", 0.0346, 0.4908, 0.9472], ["O", 0.577, 0.6718, 0.7125], ["O", 0.692, 0.5454, 0.7966], ["Sr", 0.1896, 0.5644, 0.6743], ["O", 0.468, 0.1506, 0.8829], ["O", 0.2859, 0.4716, 0.484], ["Sr", 0.6614, 0.9043, 0.7075], ["O", 0.0046, 0.9949, 0.4177], ["O", 0.549, 0.207, 0.9613], ["Sr", 0.1735, 0.7412, 0.5985], ["Sr", 0.408, 0.2859, 0.6216], ["Sr", 0.3469, 0.1243, 0.5428], ["Sr", 0.0582, 0.0378, 0.8495], ["O", 0.2096, 0.754, 0.4125], ["O", 0.214, 0.8833, 0.7252], ["O", 0.7672, 0.3405, 0.8767], ["O", 0.4035, 0.406, 0.804], ["O", 0.1401, 0.7811, 0.4836], ["O", 0.1319, 0.2317, 0.8088], ["Sr", 0.9985, 0.3032, 0.8658], ["Sr", 0.7394, 0.389, 0.5821], ["O", 0.2804, 0.5767, 0.7334], ["Sr", 0.9274, 0.2087, 0.5361], ["O", 0.191, 0.0549, 0.6537], ["Sr", 0.258, 0.5421, 0.426], ["Sr", 0.7716, 0.242, 0.9361], ["Sr", 0.5306, 0.9879, 0.9223], ["O", 0.1858, 0.5904, 0.5584], ["O", 0.4511, 0.789, 0.9606], ["Sr", 0.5815, 0.5072, 0.6694], ["O", 0.2926, 0.0165, 0.9563], ["O", 0.7582, 0.4413, 0.6984], ["Sr", 0.3153, 0.2701, 0.4628], ["O", 0.5575, 0.5691, 0.876], ["O", 0.476, 0.601, 0.4259], ["O", 0.9448, 0.6715, 0.7658], ["O", 0.386, 0.3629, 0.9846], ["O", 0.4744, 0.1014, 0.5968], ["O", 0.2474, 0.5293, 0.9592], ["O", 0.3704, 0.897, 0.3891], ["O", 0.8851, 0.8778, 0.9812], ["O", 0.8811, 0.0773, 0.4883], ["O", 0.6333, 0.1991, 0.802], ["O", 0.9372, 0.4144, 0.5505], ["Sr", 0.2059, 0.9744, 0.4366], ["Sr", 0.1534, 0.7263, 0.7689], ["O", 0.7012, 0.8953, 0.7697], ["Sr", 0.381, 0.7624, 0.6979], ["Sr", 0.4119, 0.4202, 0.5364], ["O", 0.0695, 0.8963, 0.902], ["O", 0.8793, 0.0525, 0.8175], ["Sr", 0.2196, 0.8043, 0.9402], ["O", 0.148, 0.5745, 0.8169], ["Sr", 0.3286, 0.2132, 0.8356], ["Sr", 0.9808, 0.1934, 0.4392], ["Sr", 0.5124, 0.9612, 0.7913], ["O", 0.0253, 0.7039, 0.6494], ["O", 0.9868, 0.5044, 0.8875], ["Sr", 0.9954, 0.6141, 0.5245], ["Sr", 0.7762, 0.5398, 0.897], ["Sr", 0.081, 0.7022, 0.8688], ["Sr", 0.885, 0.8489, 0.8008], ["O", 0.6884, 0.7827, 0.4225], ["Sr", 0.4807, 0.5933, 0.7652], ["O", 0.8685, 0.852, 0.3873], ["O", 0.3039, 0.8859, 0.5613], ["Sr", 0.8486, 0.7638, 0.608], ["Sr", 0.1206, 0.4141, 0.5843], ["Sr", 0.7646, 0.6053, 0.7404], ["Sr", 0.895, 0.4949, 0.6539], ["O", 0.3389, 0.6804, 0.6396], ["O", 0.6789, 0.5877, 0.3888], ["Sr", 0.6373, 0.7347, 0.8404], ["O", 0.0395, 0.6986, 0.9633], ["O", 0.0879, 0.3982, 0.6497], ["Sr", 0.5083, 0.2639, 0.7581], ["Sr", 0.914, 0.5528, 0.8164], ["O", 0.6144, 0.6222, 0.9804], ["Sr", 0.2945, 0.663, 0.5106], ["O", 0.4532, 0.7529, 0.8039], ["O", 0.9795, 0.8023, 0.56], ["O", 0.9105, 0.0651, 0.6998], ["O", 0.6939, 0.8774, 0.577], ["O", 0.2109, 0.0879, 0.4907], ["Sr", 0.3486, 0.2241, 0.9273], ["Sr", 0.7626, 0.9812, 0.4337], ["Sr", 0.3996, 0.093, 0.7022], ["O", 0.1031, 0.8907, 0.8072], ["Sr", 0.4983, 0.8381, 0.4408], ["O", 0.8972, 0.1141, 0.8976], ["Sr", 0.3574, 0.9559, 0.6236], ["O", 0.8162, 0.2565, 0.6287], ["Sr", 0.6717, 0.6226, 0.4665], ["O", 0.04, 0.5389, 0.4158], ["O", 0.8987, 0.3549, 0.3938], ["O", 0.8558, 0.7155, 0.8542], ["O", 0.3661, 0.1106, 0.7705], ["O", 0.4673, 0.246, 0.505], ["O", 0.5493, 0.0237, 0.4136], ["Sr", 0.9974, 0.7396, 0.4369], ["Sr", 0.7206, 0.1179, 0.855], ["Sr", 0.1254, 0.9249, 0.5255], ["O", 0.178, 0.2069, 0.8898], ["O", 0.5253, 0.4371, 0.5948], ["O", 0.5109, 0.6612, 0.5268], ["O", 0.7322, 0.2005, 0.5479], ["O", 0.4958, 0.3047, 0.682], ["O", 0.7239, 0.0217, 0.955], ["Sr", 0.0723, 0.0903, 0.9314], ["O", 0.1324, 0.1336, 0.9937], ["Sr", 0.6797, 0.0854, 0.5966], ["O", 0.7344, 0.587, 0.6194], ["Sr", 0.1638, 0.0443, 0.7676], ["Sr", 0.648, 0.1589, 0.491], ["Sr", 0.8137, 0.8815, 0.5198], ["Sr", 0.3528, 0.6082, 0.8412], ["Sr", 0.5192, 0.8696, 0.5404], ["O", 0.8504, 0.7017, 0.4853], ["Sr", 0.8475, 0.8992, 0.9073], ["O", 0.796, 0.4718, 0.9588], ["Sr", 0.0181, 0.1932, 0.6563], ["Sr", 0.5356, 0.64, 0.5932], ["O", 0.6176, 0.9349, 0.4884], ["O", 0.4797, 0.9292, 0.6757], ["O", 0.6074, 0.1016, 0.7249], ["O", 0.3413, 0.3618, 0.4019], ["Sr", 0.6073, 0.3944, 0.8355], ["O", 0.9761, 0.2787, 0.9623], ["O", 0.763, 0.1948, 0.4227], ["O", 0.1845, 0.1819, 0.4127], ["O", 0.6557, 0.9155, 0.877], ["Sr", 0.7856, 0.1037, 0.7646], ["O", 0.2838, 0.6843, 0.8945]]}, "structure_after_r2scan": {"lattice_angstrom": [[11.361, 0.0, 0.0], [0.0, 11.361, 0.0], [0.0, 0.0, 37.966]], "sites_fractional": [["Ge", 0.9734, 0.9678, 0.3716], ["Ge", 0.2462, 0.2567, 0.3779], ["Ge", 0.9806, 0.4827, 0.3751], ["Ge", 0.2686, 0.7818, 0.3698], ["Ge", 0.4873, 0.9958, 0.3714], ["Ge", 0.7766, 0.2644, 0.3807], ["Ge", 0.5232, 0.5378, 0.3787], ["Ge", 0.7376, 0.7495, 0.3728], ["Ge", 0.1209, 0.3724, 0.3381], ["Ge", 0.3704, 0.1364, 0.3382], ["Ge", 0.1231, 0.8777, 0.3335], ["Ge", 0.3796, 0.6288, 0.3372], ["Ge", 0.6199, 0.3721, 0.3445], ["Ge", 0.873, 0.1267, 0.3383], ["Ge", 0.6183, 0.8749, 0.3347], ["Ge", 0.8701, 0.6232, 0.3378], ["Ge", 0.0002, 0.2483, 0.2994], ["Ge", 0.2524, 0.0063, 0.2992], ["Ge", 0.9976, 0.7443, 0.2991], ["Ge", 0.2488, 0.499, 0.3007], ["Ge", 0.5025, 0.2525, 0.3009], ["Ge", 0.7491, 0.0009, 0.2995], ["Ge", 0.4984, 0.75, 0.2976], ["Ge", 0.7452, 0.4943, 0.3014], ["Ge", 0.125, 0.125, 0.2618], ["Ge", 0.375, 0.375, 0.2618], ["Ge", 0.125, 0.625, 0.2618], ["Ge", 0.375, 0.875, 0.2618], ["Ge", 0.625, 0.125, 0.2618], ["Ge", 0.875, 0.375, 0.2618], ["Ge", 0.625, 0.625, 0.2618], ["Ge", 0.875, 0.875, 0.2618], ["Ge", 0.0, 0.0, 0.2244], ["Ge", 0.25, 0.25, 0.2244], ["Ge", 0.0, 0.5, 0.2244], ["Ge", 0.25, 0.75, 0.2244], ["Ge", 0.5, 0.0, 0.2244], ["Ge", 0.75, 0.25, 0.2244], ["Ge", 0.5, 0.5, 0.2244], ["Ge", 0.75, 0.75, 0.2244], ["Ge", 0.125, 0.375, 0.187], ["Ge", 0.375, 0.125, 0.187], ["Ge", 0.125, 0.875, 0.187], ["Ge", 0.375, 0.625, 0.187], ["Ge", 0.625, 0.375, 0.187], ["Ge", 0.875, 0.125, 0.187], ["Ge", 0.625, 0.875, 0.187], ["Ge", 0.875, 0.625, 0.187], ["Ge", 0.0, 0.25, 0.1496], ["Ge", 0.25, 0.0, 0.1496], ["Ge", 0.0, 0.75, 0.1496], ["Ge", 0.25, 0.5, 0.1496], ["Ge", 0.5, 0.25, 0.1496], ["Ge", 0.75, 0.0, 0.1496], ["Ge", 0.5, 0.75, 0.1496], ["Ge", 0.75, 0.5, 0.1496], ["Ge", 0.125, 0.125, 0.1122], ["Ge", 0.375, 0.375, 0.1122], ["Ge", 0.125, 0.625, 0.1122], ["Ge", 0.375, 0.875, 0.1122], ["Ge", 0.625, 0.125, 0.1122], ["Ge", 0.875, 0.375, 0.1122], ["Ge", 0.625, 0.625, 0.1122], ["Ge", 0.875, 0.875, 0.1122], ["Ge", 0.0023, 0.9981, 0.0739], ["Ge", 0.251, 0.2504, 0.0751], ["Ge", 0.9982, 0.5035, 0.0738], ["Ge", 0.2504, 0.749, 0.0734], ["Ge", 0.503, 0.9982, 0.074], ["Ge", 0.7509, 0.2493, 0.0738], ["Ge", 0.503, 0.4991, 0.0754], ["Ge", 0.7479, 0.7514, 0.0749], ["Ge", 0.13, 0.3804, 0.0376], ["Ge", 0.3848, 0.1321, 0.0381], ["Ge", 0.1293, 0.8763, 0.0344], ["Ge", 0.3828, 0.624, 0.0374], ["Ge", 0.6303, 0.3811, 0.0366], ["Ge", 0.8732, 0.1205, 0.0362], ["Ge", 0.6284, 0.8743, 0.0351], ["Ge", 0.8692, 0.6297, 0.0364], ["Ge", 0.0182, 0.2364, 0.0036], ["Ge", 0.2472, 0.0275, 0.0004], ["Ge", 0.9787, 0.7678, 0.9991], ["Ge", 0.2818, 0.4788, 0.0004], ["Ge", 0.4959, 0.2682, 0.9999], ["Ge", 0.7682, 0.9792, 0.9959], ["Ge", 0.5172, 0.7343, 0.9981], ["Ge", 0.7296, 0.5237, 0.9969], ["O", 0.2551, 0.3, 0.5692], ["Sr", 0.03, 0.9014, 0.6834], ["Sr", 0.4333, 0.5886, 0.9274], ["Sr", 0.6997, 0.2165, 0.6823], ["Sr", 0.1967, 0.4105, 0.7787], ["Sr", 0.0272, 0.4871, 0.9488], ["O", 0.5615, 0.6621, 0.7098], ["O", 0.6787, 0.5324, 0.7941], ["Sr", 0.1624, 0.5673, 0.6729], ["O", 0.4614, 0.1433, 0.8823], ["O", 0.2701, 0.4761, 0.4855], ["Sr", 0.6446, 0.8877, 0.706], ["O", 0.002, 0.9827, 0.4178], ["O", 0.5454, 0.2114, 0.9602], ["Sr", 0.119, 0.7525, 0.5976], ["Sr", 0.372, 0.2766, 0.6219], ["Sr", 0.2957, 0.1186, 0.543], ["Sr", 0.0462, 0.0293, 0.848], ["O", 0.2127, 0.7527, 0.412], ["O", 0.1906, 0.877, 0.7223], ["O", 0.7633, 0.3362, 0.8744], ["O", 0.3953, 0.4, 0.8022], ["O", 0.1259, 0.7918, 0.4808], ["O", 0.1229, 0.2245, 0.8075], ["Sr", 0.996, 0.298, 0.8668], ["Sr", 0.7043, 0.386, 0.5835], ["O", 0.2654, 0.5722, 0.7308], ["Sr", 0.874, 0.1982, 0.5394], ["O", 0.1346, 0.031, 0.6444], ["Sr", 0.2602, 0.5447, 0.4268], ["Sr", 0.7669, 0.2377, 0.9354], ["Sr", 0.5243, 0.9779, 0.9217], ["O", 0.1293, 0.5941, 0.56], ["O", 0.4505, 0.7822, 0.9591], ["Sr", 0.5655, 0.4859, 0.6692], ["O", 0.287, 0.0064, 0.9558], ["O", 0.7447, 0.4248, 0.696], ["Sr", 0.2743, 0.2746, 0.4638], ["O", 0.5488, 0.5615, 0.8746], ["O", 0.4827, 0.5864, 0.422], ["O", 0.9317, 0.6575, 0.7641], ["O", 0.3826, 0.3683, 0.9826], ["O", 0.4264, 0.0916, 0.5947], ["O", 0.2385, 0.537, 0.9602], ["O", 0.3689, 0.8953, 0.3876], ["O", 0.8824, 0.8794, 0.9804], ["O", 0.8552, 0.0476, 0.491], ["O", 0.6211, 0.1836, 0.8015], ["O", 0.8975, 0.4048, 0.5502], ["Sr", 0.2032, 0.9644, 0.438], ["Sr", 0.1387, 0.717, 0.7675], ["O", 0.6954, 0.8812, 0.7671], ["Sr", 0.3596, 0.7594, 0.6974], ["Sr", 0.399, 0.4116, 0.5361], ["O", 0.0604, 0.8875, 0.9002], ["O", 0.867, 0.0397, 0.8164], ["Sr", 0.2122, 0.7956, 0.9395], ["O", 0.1374, 0.5666, 0.8159], ["Sr", 0.3202, 0.2022, 0.8353], ["Sr", 0.9832, 0.1689, 0.4475], ["Sr", 0.5119, 0.9608, 0.7903], ["O", 0.9813, 0.7043, 0.6499], ["O", 0.9815, 0.4972, 0.8889], ["Sr", 0.9513, 0.6019, 0.5259], ["Sr", 0.7715, 0.5334, 0.8966], ["Sr", 0.0706, 0.6894, 0.8689], ["Sr", 0.875, 0.8363, 0.8], ["O", 0.6929, 0.7769, 0.4183], ["Sr", 0.469, 0.5877, 0.7637], ["O", 0.8636, 0.8583, 0.3824], ["O", 0.2515, 0.89, 0.5586], ["Sr", 0.8007, 0.7638, 0.607], ["Sr", 0.0883, 0.4082, 0.5823], ["Sr", 0.7511, 0.5939, 0.7386], ["Sr", 0.8762, 0.5067, 0.6532], ["O", 0.2957, 0.6969, 0.6385], ["O", 0.6733, 0.591, 0.3796], ["Sr", 0.6281, 0.728, 0.8399], ["O", 0.0277, 0.6981, 0.9613], ["O", 0.0611, 0.3978, 0.647], ["Sr", 0.5014, 0.2587, 0.7585], ["Sr", 0.9016, 0.539, 0.8148], ["O", 0.6149, 0.6205, 0.9796], ["Sr", 0.2551, 0.6643, 0.5158], ["O", 0.4463, 0.7473, 0.8025], ["O", 0.9313, 0.7935, 0.5584], ["O", 0.8806, 0.0681, 0.6982], ["O", 0.6543, 0.8779, 0.5753], ["O", 0.1493, 0.1009, 0.4879], ["Sr", 0.343, 0.2136, 0.9275], ["Sr", 0.7599, 0.978, 0.4316], ["Sr", 0.4011, 0.0891, 0.7022], ["O", 0.0902, 0.8829, 0.8049], ["Sr", 0.498, 0.8203, 0.4376], ["O", 0.8926, 0.1085, 0.8966], ["Sr", 0.3163, 0.9421, 0.6233], ["O", 0.7875, 0.2218, 0.6214], ["Sr", 0.6948, 0.5913, 0.4479], ["O", 0.0422, 0.5446, 0.4129], ["O", 0.8858, 0.3714, 0.3945], ["O", 0.8455, 0.6996, 0.852], ["O", 0.3588, 0.103, 0.7695], ["O", 0.4224, 0.2234, 0.5026], ["O", 0.5496, 0.0173, 0.4132], ["Sr", 0.9921, 0.7406, 0.4351], ["Sr", 0.7146, 0.1115, 0.8547], ["Sr", 0.0687, 0.9274, 0.5215], ["O", 0.1741, 0.1956, 0.8886], ["O", 0.4937, 0.4279, 0.5998], ["O", 0.4553, 0.6547, 0.5392], ["O", 0.6767, 0.2073, 0.5432], ["O", 0.4814, 0.2838, 0.6811], ["O", 0.7169, 0.0188, 0.9545], ["Sr", 0.0673, 0.0805, 0.9307], ["O", 0.1357, 0.137, 0.991], ["Sr", 0.6325, 0.0833, 0.5929], ["O", 0.7059, 0.578, 0.62], ["Sr", 0.1579, 0.0354, 0.7665], ["Sr", 0.6013, 0.14, 0.4874], ["Sr", 0.7672, 0.8618, 0.5174], ["Sr", 0.3445, 0.603, 0.8403], ["Sr", 0.4732, 0.8635, 0.542], ["O", 0.8352, 0.6918, 0.4801], ["Sr", 0.8412, 0.8942, 0.9079], ["O", 0.7915, 0.4666, 0.9586], ["Sr", 0.9863, 0.1848, 0.6521], ["Sr", 0.4844, 0.6342, 0.6], ["O", 0.575, 0.9194, 0.4886], ["O", 0.4625, 0.9215, 0.6729], ["O", 0.5955, 0.0869, 0.7253], ["O", 0.3257, 0.3584, 0.4033], ["Sr", 0.5976, 0.387, 0.8354], ["O", 0.972, 0.273, 0.9609], ["O", 0.7657, 0.1925, 0.4218], ["O", 0.1746, 0.1703, 0.4106], ["O", 0.6516, 0.9081, 0.8764], ["Sr", 0.7768, 0.0907, 0.7628], ["O", 0.2775, 0.675, 0.8937]]}, "definitions": "The barrier for holes is the channel's valence edge less the insulator's, and that for electrons is the insulator's conduction edge less the channel's. By our own rule, the glass's valence edge passes over one filled level for every 20 anions, which in oxides usually puts it 0.2 to 0.7 eV under the highest, and with nitrogen can put it further. Its conduction edge passes over up to as many empty levels that are spread over fewer than ten atoms.", "run_times": ["r²SCAN and HSE06 on the channel's crystal in our DFT code (8 atoms): 44 s on 16 vCPUs (Intel Xeon).", "melt, quench and vibrations of the glass with PET-MAD, 6 runs (100 atoms): 852 to 1,405 s each on 4 vCPUs (AMD EPYC, Intel Xeon).", "r²SCAN relaxation of the glass in our DFT code, 6 runs (100 atoms): 129 to 1,080 s each on 16 vCPUs (AMD EPYC, Intel Xeon).", "levels of the glass in our DFT code, once with HSE06 and twice with dielectric-dependent PBE0, 6 runs (100 atoms): 289 to 394 s each on 16 vCPUs (AMD EPYC, Intel Xeon).", "melt and quench of the insulator on the channel with PET-MAD, 10 runs (226 atoms): 949 to 1,374 s each on 16 vCPUs (AMD EPYC).", "r²SCAN relaxation of the stack in our DFT code, 10 runs (226 atoms): 294 to 856 s each on 16 vCPUs (AMD EPYC, Intel Xeon)."]}